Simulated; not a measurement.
{"formula": "LaMnCoSi2", "space_group": "I-4m2", "property": "relaxed structure and formation energy", "method": {"name": "r²SCAN", "program": "dft", "known_error": "On magnetic metals in our tests, it missed measured formation enthalpies by 0.08 eV per atom and volumes by 2% on average. Its competing phases and elements may have used any of our builds. Put on one zero, their energies agreed within 0.13 meV per atom in nine of ten, but about one magnetic run in fifty ended in another state."}, "notes": ["A learned potential took the relaxation's first steps, and DFT finished it. No distortion of lower symmetry was looked for, except any that an order of spins or orbitals brings, so the crystal may be unstable against one.", "The hull is built from a list of measured and predicted phases of these elements, in the same method. Most of those were relaxed by a learned potential and then loosely by DFT, which in a few left the potential's cell as it was.", "In our tests the cohesive energies of 22 transition metals missed by 0.4 eV per atom on average, and a compound carries its elements' errors in proportion.", "Our list of phases has no other structure of this formula, so none was compared.", "r²SCAN puts the magnetic metals Cr, Fe and Co too low in energy beside many of their compounds, so one that has been made can seem unstable, most of all where that element is among its competing phases. In our tests, the formation energies of CoSb, Co₂P, Zr₂Co, HfCo₂, FeGe, FeSi and Cr₃Si lay about 0.1 to 0.2 eV per atom above measured ones, but those of Pt's alloys with Cr or Fe (CrPt₃, FePt, FePt₃ and Fe₃Pt) lay about as far below.", "r²SCAN can give a metal moments that are too large, or that the real one lacks, and can choose the wrong order."], "caution": "Some of these results are doubtful; see the notes after them.", "structure": {"cell": {"a": 4.091, "c": 10.289}, "sites": [["La", "2a", 0, 0, 0], ["Mn", "2c", 0, 0.5, 0.25], ["Co", "2d", 0, 0.5, 0.75], ["Si", "4e", 0, 0, 0.3738]], "relaxed_in": "r²SCAN", "before_relaxation": {"source": "a calculated one from the Open Quantum Materials Database", "space_group": "I-4m2", "cell": {"a": 4.062, "c": 9.893}, "sites": [["La", "2a", 0, 0, 0], ["Mn", "2c", 0, 0.5, 0.25], ["Co", "2d", 0, 0.5, 0.75], ["Si", "4e", 0, 0, 0.3603]]}}, "values": {"formation_energy_eV_per_atom": -0.615, "energy_above_hull_meV_per_atom": 27, "cohesive_energy_eV_per_atom": 4.86, "band_gap_eV": 0.0, "states_at_fermi_level_per_eV_per_atom": 0.17, "unenhanced_sommerfeld_coefficient_mJ_per_K2_per_mol_of_atoms": 0.4, "density_g_per_cm3": 5.96, "volume_Å3_per_atom": 17.22, "magnetic_order": "antiferromagnetic", "kind_of_order_is_decided_in_this_method": true, "net_moment_μB_per_formula_unit": 0.0, "dimensions_of_bonding": 3, "is_polar": false, "nearest_neighbours_Å": {"Co–Si": 2.41, "Mn–Si": 2.41, "La–Si": 3.17}, "neighbours": {"La": "8 Si at 3.17 Å, 4 Mn at 3.29 Å and 4 Co at 3.29 Å", "Mn": "4 Si at 2.41 Å, 4 Co at 2.89 Å and 4 La at 3.29 Å", "Co": "4 Si at 2.41 Å, 4 Mn at 2.89 Å and 4 La at 3.29 Å", "Si": "2 Mn at 2.41 Å, 2 Co at 2.41 Å, 1 Si at 2.60 Å and 4 La at 3.17 Å"}, "lowest_mixture_of_other_formulas": [{"formula": "LaCo2Si2", "space_group": "I4/mmm", "share_of_atoms": 0.5, "formation_energy_eV_per_atom": -0.653, "structure_is_from": "the Materials Project"}, {"formula": "LaMn2Si2", "space_group": "I4/mmm", "share_of_atoms": 0.5, "formation_energy_eV_per_atom": -0.631, "structure_is_from": "the Materials Project"}], "energy_above_that_mixture_meV_per_atom": 27}, "notes_on_the_results": {"notes": ["The states at the Fermi level are averaged over about 0.1 eV. Its bands overlap so little that this average may be what gives it most of them, so they and the Sommerfeld coefficient are only rough.", "The formation energy is relative to double hcp La, antiferromagnetic δ-Mn (lower in r²SCAN than its usual form), ferromagnetic fcc Co (lower in r²SCAN than its usual form) and diamond Si.", "It has no gap, as the valence and conduction bands overlap, by at least 0.19 eV."]}, "run_times": {"relaxation_and_ground_state": ["The learned potential PET-OMat, first guess at the structure, which DFT may not use (5 atoms): 10 s on 4 vCPUs (AMD EPYC).", "r²SCAN single point (5 atoms, 128 k-points, spin-polarised): 59 s on 4 vCPUs (AMD EPYC).", "r²SCAN relaxation (5 atoms, 512 k-points, spin-polarised, 7 steps): 30 s on 4 vCPUs (AMD EPYC).", "r²SCAN relaxation, 2 runs (10 atoms, spin-polarised): 14 s (256 k-points, 5 steps) and 31 s (240 k-points, 8 steps) on 16 vCPUs (AMD EPYC).", "r²SCAN single point, 10 runs (spin-polarised): from 8 s (5 atoms, 400 k-points, light settings) to 25 s (10 atoms, 486 k-points) on 4 vCPUs (AMD EPYC), summing to 2.7 min.", "r²SCAN single point, 3 runs (spin-polarised, light settings): from 13 s (10 atoms, 288 k-points) to 19 s (20 atoms, 100 k-points) on 16 vCPUs (AMD EPYC), summing to 47 s.", "r²SCAN single point with band energies, 4 runs (10 atoms, 486 k-points, spin-polarised): from 11 s (bands at 13 k-points) to 48 s (bands at 415 k-points) on 16 vCPUs (AMD EPYC), summing to 97 s.", "Together these used 68 vCPU-minutes."]}}